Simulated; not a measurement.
{"title": "A matched pair for the selective deposition of HfO₂: HfCl₄, with HBpin as the inhibitor, on W(110) and on Si₃N₄", "precursor": "HfCl₄ [hafnium tetrachloride]", "inhibitor": "HBpin [pinacolborane]", "series": ["Selective deposition: HfCl₄ [hafnium tetrachloride], after each inhibitor, on two surfaces. The first is bare W(110), and the second is amorphous Si₃N₄ with 4.3 NH₂ and 4.3 NH per nm²"], "method": "Plane-wave PAW DFT, on periodic slabs. Learned potentials quenched any glass and proposed the poses and paths, and r²SCAN+rVV10 refined the lowest, so it gives the structures, bond lengths and charges. The other functionals' energies are single points on those structures, with hybrids only where the slab has a gap. A lower pose or path may exist, and only a few sorts of first reaction were searched. On a layer those were up to three sorts at what is left of the surface, and one attack on the inhibitor.", "known_errors": "Such calculations failed our test of whether they predict a measured selectivity. A kinetic rule, which we fixed beforehand, turned their energies into a call of growth on one surface, on the other, or with no selectivity. It was right for 22 of 50 published cases (44%), where always saying “no selectivity” is right for 25. Of the 25 selective cases it got 6 and had 3 backwards, and it called 9 of the other 25 selective. Where all the functionals agreed it was right for 19 of 38. On 24 further cases it got 11, as does that same guess. This tests the slabs, the energies and that rule together, and says nothing of any one energy's accuracy. The simpler comparisons of rates that are given here weren't tested themselves, and neither they nor the methods' agreement should be read as a forecast of whether or where a film grows. Each surface is one small, ideal patch, which is taken to stay as it is. A rate is that of the most reactive site that was found, however scarce, so a face with few such sites can seem as reactive as one with many. Steps, grain boundaries, dirt, later reactions, the precursor's decomposition in the gas and the growth of nuclei are left out, so a ratio of first steps' rates isn't a film's selectivity. This method's transition states missed our check against measurements: r²SCAN+rVV10 put 18 of 19, mostly of small molecules on silicon and metals, lower against the gas than experiments do, and was off by 0.38 eV on average (76% of their mean size, or 3.7 decades in a rate at 250 °C), and rev-vdW-DF2 by 0.30 eV (59%). A second check judged r²SCAN+rVV10's mean errors by pass marks that we fixed beforehand. Its measurements are mostly of small molecules, and its desorptions mostly of weakly bound ones, near 200 K. The 55 free-energy barriers to desorption from metals were 22% off, mostly too high, which passes, but is no better than guessing one value for all (rev-vdW-DF2 was 30% off, mostly too low, and misses). Without Au and Ag r²SCAN+rVV10's error is 32%, which would miss. The 31 on bare oxides and graphite were 18% off, which passes (rev-vdW-DF2 was 29% off, and misses). The 20 prefactors of desorption were 1.5 decades off, mostly too high, which only just passes, but is no better than guessing one value for all. The 16 free-energy barriers to a first reaction on metals were 26% off, mostly too low, which misses (rev-vdW-DF2 was 26% off, mostly too low, and misses). The 14 free-energy barriers to a layer's decomposition on metals were 51% off, mostly too high, which misses, and is no better than guessing one value for all (rev-vdW-DF2 was 50% off, and misses). The worst was four times too high, in a perfect layer that left its fragments no free site, and 3 more layers gave no value. The 10 chances that a precursor reacts at a collision were 4.2 decades off, too high in 8, which misses, and is no better than guessing one value for all (rev-vdW-DF2 was 4.0 decades off, too high in 8, and misses). About half of those references are our estimates from the dose that saturates a face, whereas the calculation is for its best site. The 12 chances that H₂ or CH₄ reacts at a collision with a metal were 1.6 decades off, too high in 12, which passes (rev-vdW-DF2 was 1.0 decades off, too high in 10, and passes). The 43 full layers' densities were 27% off, which misses. On metals the outcome was right for 42 of 43 molecules that react on heating, and 18 of 27 that leave whole, which misses. Another 5 of its slowest cases hadn't ended. No rate was checked for a precursor of Mo, Ru or Hf, on a native oxide, or for any precursor on a layer. The Si₃N₄ slab isn't in its lowest form. The values here count from the slab as it was prepared, unless they say otherwise.", "definitions": "Energies are electronic ones, in eV, with no zero-point term. A binding energy, a top and a reaction energy count from the surface and the molecule apart, and are negative where they lie lower. A reaction's top is its highest saddle, or what stands in for one, and its products may lie higher still. Its barrier is that top above the whole molecule's bound state, as it's given. No barrier was searched between that state and the gas or a path's start, so the desorption barrier is taken as the binding's size. A reaction's values are those of the site where its path was followed, and its product may lie lower at another. A table of the fastest reaction's rates takes each method's own fastest at each temperature. But on a layer each reaction's way in from the gas was followed too, and gives the top where it's the harder step. A star marks what is bound to the surface, and ·H a molecule or ligand that has taken up a hydrogen.", "rates": {"about": "Rates are by transition-state theory, from each named method's energies on r²SCAN+rVV10's structures, with a value for each temperature. The spread is the range of the methods' logarithms. rev-vdW-DF2 and optB88-vdW are close kin, so their agreement shows little. Gases are ideal, with their translation, rigid rotation, symmetry number and spin. Calculated vibrations are r²SCAN+rVV10's harmonic ones, of the whole molecule and of the surface's light atoms that it engages. A small imaginary one counts as real, and any under 50 cm⁻¹ is raised to that. Vibrations from the clean face are r²SCAN+rVV10's harmonic ones for the same sort of state without the inhibitor, so they leave out any entropy that crowding takes. Estimated vibrations come from a rule of ours, which turns a gas's rigid motions into soft vibrations and is fitted to calculated ones, so their prefactors are only typical ones. On 919 calculated states, most of them outside that fit, it misses the free energy's thermal part by 12% on average (about 13-fold in a rate at 280 °C), and by far more with bulky ligands, so it's shifted to match a like calculated state where there is one. Every site is taken to cover 0.2 nm², to match the calculated one, to ignore its neighbours and to trap each molecule that strikes it while it's empty. Desorption follows from that by detailed balance. “At once” marks a constant over kT/h, about 10¹³ s⁻¹, where this theory fails and no spread is given. A reaction's rate is how fast an unreacted site is converted for good, if that were its only reaction. A product can fall back until its by-product leaves, or until a further step uses it up, which is assumed to take a second. Only the time that a site spends unreacted is counted, so a rate can exceed that step's. An H atom that splits off an arriving molecule on a metal is assumed not to return. The rate includes the wait for a molecule, so it can't exceed the collisions, and methods that all reach that limit may still differ on the barrier. Tunnelling, other conformers and a weakly bound molecule's free gliding are left out, so the spread isn't the whole error. These are single steps on an ideal face, and not rates of growth.", "celsius": [150, 250, 350], "pressures_Pa": {"precursor": 10, "inhibitor": 100}}, "surfaces": {"W(110)": {"is": "bare W(110)", "work_function_eV": {"r²SCAN+rVV10": 4.99}}, "Si₃N₄": {"is": "amorphous Si₃N₄ with 4.3 NH₂ and 4.3 NH per nm²", "note": "This is one patch of 1.2 nm² of one glass, whose sites differ from each other and from other patches'. Its top has tetrahedra that share an edge, which may be unusually reactive.", "slab's_band_edges_from_the_vacuum_eV": {"r²SCAN+rVV10": {"highest_filled": -4.53, "lowest_empty": -0.76}, "HSE06-D3(BJ)": {"highest_filled": -5.15, "lowest_empty": -0.75}}}}, "precursor_on_the_clean_surfaces": {"W(110)": {"cell": "1.13 nm², 64 atoms before the gas, 3×3 k-points and 510 eV", "whole_molecule": {"held_by": "4 bonds between its Hf and the face's W and 3 bonds between its Cl and the face's W", "shortest_distances_Å": {"its Hf to the face's W": 2.76, "its Cl to the face's W": 2.51}, "its_most_stretched_bond": "Hf–Cl, by 10%", "bader_charge_of_the_bound_molecule_e": -0.65, "binding_energy_eV": {"r²SCAN+rVV10": -3.09, "rev-vdW-DF2": -2.74, "optB88-vdW": -2.7, "spread": "0.39 eV (13%)"}, "vibrations": "calculated", "desorption": {"log10_prefactor_per_second_at_250_C": 17.4, "log10_rate_constant_per_second": {"r²SCAN+rVV10": [-18.1, -11.3, -6.7], "rev-vdW-DF2": [-14.0, -8.0, -3.9], "optB88-vdW": [-13.5, -7.6, -3.6], "spread": [4.6, 3.7, 3.1]}}}, "fastest_reaction_by_r²SCAN+rVV10_at_250_C": {"equation": "HfCl₄ → HfCl₃* + Cl*", "doubts": ["Some of these results are doubtful; see the notes after them."], "sort": "scission of its Hf–Cl bond", "lengths_at_its_top_Å": {"Hf–Cl, parting": 3.27}, "bader_charge_of_the_gas's_atoms_at_its_end_e": -1.16, "reaction_energy_eV": {"rev-vdW-DF2": -2.66, "optB88-vdW": -2.48}, "vibrations": "calculated", "log10_prefactor_per_second_at_250_C": 12.2, "notes_on_the_results": {"doubts": ["By r²SCAN+rVV10 at 250 °C its product mostly falls back, so its rate rests on the assumed further step, and would be higher if that is quicker, as when its parts move apart on the metal or one of them desorbs."]}}}, "Si₃N₄": {"whole_molecule": {"held_by": "2 bonds between its Hf and the face's N and 1 hydrogen bond between its Cl and the face's H", "shortest_distances_Å": {"its Hf to the face's N": 2.32, "its Cl to the face's H": 2.37}, "its_most_stretched_bond": "Hf–Cl, by 7%", "bader_charge_of_the_bound_molecule_e": -0.2, "binding_energy_eV": {"r²SCAN+rVV10": -2.08, "rev-vdW-DF2": -1.84, "optB88-vdW": -2.03, "HSE06-D3(BJ)": -2.35, "ωB97M-V": -2.29, "spread": "0.51 eV (25%)"}, "vibrations": "calculated", "desorption": {"log10_prefactor_per_second_at_250_C": 17.7, "log10_rate_constant_per_second": {"r²SCAN+rVV10": [-5.6, -1.1, 1.9], "rev-vdW-DF2": [-2.8, 1.1, 3.8], "optB88-vdW": [-5.0, -0.7, 2.3], "HSE06-D3(BJ)": [-8.9, -3.8, -0.3], "ωB97M-V": [-8.2, -3.2, 0.1], "spread": [6.1, 4.9, 4.1]}}}, "fastest_reaction_by_r²SCAN+rVV10_at_250_C": {"equation": "N–H* + HfCl₄ → N–HfCl₃* + HCl", "sort": "exchange of its Cl with the face's N–H", "lengths_at_its_top_Å": {"N–H, parting": 1.52, "Hf–Cl, parting": 4.18, "Hf–N, forming": 2.13}, "reaction_energy_with_the_by_product_in_the_gas_eV": {"r²SCAN+rVV10": -0.81, "rev-vdW-DF2": -0.64, "optB88-vdW": -0.76, "HSE06-D3(BJ)": -1.02, "ωB97M-V": -0.99, "spread": "0.38 eV (47%)"}, "desorption_barrier_of_the_by_product_eV": {"r²SCAN+rVV10": 0.48, "rev-vdW-DF2": 0.44, "optB88-vdW": 0.48, "HSE06-D3(BJ)": 0.49, "ωB97M-V": 0.37, "spread": "0.12 eV (25%)"}, "vibrations": "calculated", "log10_prefactor_per_second_at_250_C": 12.0}}}, "inhibitor_on_the_clean_surfaces": {"W(110)": {"cell": "1.13 nm², 64 atoms before the gas, 3×3 k-points and 540 eV", "whole_molecule": {"held_by": "2 bonds between its B and the face's W, 1 bond between its H and the face's W and 2 bonds between its O and the face's W", "shortest_distances_Å": {"its B to the face's W": 2.29, "its H to the face's W": 1.81, "its O to the face's W": 2.24}, "its_most_stretched_bond": "B–H, by 18%", "bader_charge_of_the_bound_molecule_e": -0.73, "binding_energy_eV": {"r²SCAN+rVV10": -2.27, "rev-vdW-DF2": -1.85, "optB88-vdW": -1.8, "spread": "0.47 eV (21%)"}, "vibrations": "calculated", "desorption": {"log10_prefactor_per_second_at_250_C": 17.7, "log10_rate_constant_per_second": {"r²SCAN+rVV10": [-9.3, -4.1, -0.6], "rev-vdW-DF2": [-4.3, 0.0, 2.8], "optB88-vdW": [-3.7, 0.4, 3.2], "spread": [5.6, 4.5, 3.8]}}}, "fastest_reaction_by_r²SCAN+rVV10_at_250_C": {"equation": "HBpin → B(pin)* + H*", "doubts": ["Some of these results are doubtful; see the notes after them."], "sort": "scission of its B–H bond", "lengths_at_its_top_Å": {"B–H, parting": 1.74}, "bader_charge_of_the_gas's_atoms_at_its_end_e": -1.03, "reaction_energy_eV": {"r²SCAN+rVV10": -2.46, "rev-vdW-DF2": -2.02, "optB88-vdW": -1.98, "spread": "0.48 eV (20%)"}, "vibrations": "calculated", "log10_prefactor_per_second_at_250_C": 13.4, "notes_on_the_results": {"doubts": ["By r²SCAN+rVV10 at 250 °C its H could return within a second, so its rate holds only if that H is carried off."]}}, "other_reactions": [{"equation": "HBpin → C₆H₁₂BO₂* + H*, by C–H scission", "r²SCAN+rVV10": {"reaction_energy_eV": -2.73}}]}, "Si₃N₄": {"whole_molecule": {"held_by": "1 bond between its B and the face's N and 1 hydrogen bond between its O and the face's H", "shortest_distances_Å": {"its B to the face's N": 1.66, "its O to the face's H": 2.18}, "its_most_stretched_bond": "B–O, by 7%", "bader_charge_of_the_bound_molecule_e": -0.07, "binding_energy_eV": {"r²SCAN+rVV10": -0.94, "rev-vdW-DF2": -0.85, "optB88-vdW": -1.0, "HSE06-D3(BJ)": -1.01, "ωB97M-V": -0.99, "spread": "0.16 eV (17%)"}, "vibrations": "calculated", "desorption": {"log10_prefactor_per_second_at_250_C": 18.3, "log10_rate_constant_per_second": {"r²SCAN+rVV10": [8.4, 10.3, 11.6], "rev-vdW-DF2": [9.5, 11.2, 12.3], "optB88-vdW": [7.7, 9.8, 11.1], "HSE06-D3(BJ)": [7.5, 9.6, 11.0], "ωB97M-V": [7.8, 9.9, 11.2], "spread": [2.0, 1.6, 1.3]}}}, "fastest_reaction_by_r²SCAN+rVV10_at_250_C": {"equation": "N–H* + HBpin → N–B(pin)* + H₂", "sort": "exchange of its H with the face's N–H", "lengths_at_its_top_Å": {"N–H, parting": 1.33, "B–H, parting": 1.41, "H–H, forming": 0.96, "B–N, forming": 1.49}, "reaction_energy_with_the_by_product_in_the_gas_eV": {"r²SCAN+rVV10": -1.13, "rev-vdW-DF2": -1.05, "optB88-vdW": -1.24, "HSE06-D3(BJ)": -1.15, "ωB97M-V": -1.16, "spread": "0.19 eV (17%)"}, "the_same_with_the_product_settled_to_a_lower_form_which_the_rates_do_not_use_eV": {"r²SCAN+rVV10": -1.23, "rev-vdW-DF2": -1.16, "optB88-vdW": -1.33, "HSE06-D3(BJ)": -1.24, "ωB97M-V": -1.26, "spread": "0.17 eV (14%)"}, "desorption_barrier_of_the_by_product_eV": {"r²SCAN+rVV10": 0.06, "rev-vdW-DF2": 0.07, "optB88-vdW": 0.09, "HSE06-D3(BJ)": 0.08, "ωB97M-V": 0.07, "spread": "0.03 eV"}, "vibrations": "calculated", "log10_prefactor_per_second_at_250_C": 12.4}}}, "inhibitor_layers": {"W(110)": {"form": "a layer of BC₆H₁₂O₂ from HBpin, held by B–W and O–W bonds (HBpin → BC₆H₁₂O₂* + ½ H₂)", "doubts": ["Some of these results are doubtful; see the notes after them."], "molecules_in_the_cell": 4, "molecules_per_nm2": 2.7, "height_Å": 6.0, "bonds_to_the_face": {"B–W": {"for_each_molecule": 1.5, "mean_Å": 2.39}, "O–W": {"for_each_molecule": 1.2, "mean_Å": 2.28}}, "share_of_the_face_hidden_from_above": 0.93, "widest_opening_from_above_Å": 1.4, "widest_opening_with_one_missing_Å": 4.6, "energy_of_adding_the_first_eV": {"r²SCAN+rVV10": -1.47, "rev-vdW-DF2": -1.23, "optB88-vdW": -1.24, "spread": "0.24 eV (16%)"}, "notes_on_the_results": {"doubts": ["The program warned of the cell with 5 molecules (density in vacuum)."]}}, "Si₃N₄": {"form": "a layer of BC₆H₁₂O₂ from HBpin, held by B–N bonds, in place of some of the face's H (HBpin + H* → BC₆H₁₂O₂* + H₂)", "molecules_in_the_cell": 2, "molecules_per_nm2": 1.7, "height_Å": 5.5, "bonds_to_the_face": {"B–N": {"for_each_molecule": 1.0, "mean_Å": 1.41}}, "hydrogen_bonds": {"the face's N–H to its O": {"for_each_molecule": 0.5, "mean_Å": 2.26}}, "share_of_the_face_hidden_from_above": 0.62, "widest_opening_from_above_Å": 3.8, "widest_opening_with_one_missing_Å": 7.8, "face's_protons_left_in_the_cell": {"N–H": 13}, "energy_of_adding_the_first_eV": {"r²SCAN+rVV10": -1.25, "rev-vdW-DF2": -1.21, "optB88-vdW": -1.36, "HSE06-D3(BJ)": -1.27, "ωB97M-V": -1.27, "spread": "0.15 eV (12%)"}}}, "precursor_on_a_full_layer": {"W(110)": {"cell": "1.48 nm², with 168 atoms in the slab and its layer, 2×2 k-points and a cutoff of 540 eV", "doubts": ["Some of these results are doubtful; see the notes after them."], "whole_molecule": {"held_by": "no bond or hydrogen bond, going by distances", "shortest_distances_Å": {"its Cl to an inhibitor's H": 2.93}, "height_of_its_Hf_above_the_undisturbed_layer's_highest_heavy_atom_Å": 2.4, "bader_charge_of_the_bound_molecule_e": -0.08, "binding_energy_eV": {"r²SCAN+rVV10": -0.44, "rev-vdW-DF2": -0.39, "optB88-vdW": -0.58, "spread": "0.19 eV (43%)"}, "vibrations": "estimated", "desorption": {"log10_rate_constant_per_second": {"r²SCAN+rVV10": [12.6, "at once", "at once"], "rev-vdW-DF2": ["at once", "at once", "at once"], "optB88-vdW": [10.9, 12.0, 12.7]}}}, "notes_on_the_results": {"doubts": ["The whole precursor also has a lower state between the inhibitors. The rates don't wait in it, and so may be too high where it's cool."]}}, "Si₃N₄": {"whole_molecule": {"held_by": "bonding of its Hf to the face's N and hydrogen bonding of its Cl to the face's H", "shortest_distances_Å": {"its Cl to the face's H": 2.49, "its Hf to the face's N": 2.31}, "height_of_its_Hf_above_the_undisturbed_layer's_highest_heavy_atom_Å": -4.1, "bader_charge_of_the_bound_molecule_e": -0.14, "binding_energy_eV": {"r²SCAN+rVV10": -1.62, "rev-vdW-DF2": -1.31, "optB88-vdW": -1.62, "HSE06-D3(BJ)": -1.88, "ωB97M-V": -1.94, "spread": "0.63 eV (39%)"}, "vibrations": "estimated", "desorption": {"log10_prefactor_per_second_at_250_C": 18.3, "log10_rate_constant_per_second": {"r²SCAN+rVV10": [-1.2, 2.5, 5.0], "rev-vdW-DF2": [2.5, 5.5, 7.6], "optB88-vdW": [-1.2, 2.5, 5.1], "HSE06-D3(BJ)": [-4.3, 0.1, 3.0], "ωB97M-V": [-5.0, -0.5, 2.5], "spread": [7.5, 6.0, 5.1]}}}, "other_reactions": [{"equation": "N–[C₆H₁₂BO₂]* + HfCl₄ → N–HfCl₃* + [C₆H₁₂BO₂]Cl, where the inhibitor's group is in square brackets", "doubts": ["Some of these results are doubtful; see the notes after them."], "r²SCAN+rVV10": {"reaction_energy_with_the_by_product_in_the_gas_eV": -0.18}, "notes_on_the_results": {"doubts": ["Its saddle wasn't followed down to the reactants and the products."]}}]}}, "precursor_on_a_layer_with_one_molecule_missing": {"W(110)": {"cell": "1.48 nm², with 147 atoms in the slab and its layer, 2×2 k-points and a cutoff of 540 eV", "doubts": ["Some of these results are doubtful; see the notes after them."], "not_searched": ["No further reaction was searched, since in the learned potential the precursor reacts freely with the face itself."], "whole_molecule": {"held_by": "bonding of its Hf to the face's W and bonding of its Cl to the face's W", "shortest_distances_Å": {"its Cl to the face's W": 2.49, "its Hf to the face's W": 2.68}, "height_of_its_Hf_above_the_undisturbed_layer's_highest_heavy_atom_Å": -3.0, "bader_charge_of_the_bound_molecule_e": -0.79, "binding_energy_eV": {"rev-vdW-DF2": -2.7, "optB88-vdW": -2.8}, "vibrations": "estimated", "desorption": {"log10_prefactor_per_second_at_250_C": 18.3, "log10_rate_constant_per_second": {"r²SCAN+rVV10": [-17.4, -10.6, -5.9], "rev-vdW-DF2": [-13.1, -7.1, -3.0], "optB88-vdW": [-14.3, -8.1, -3.9], "spread": [4.3, 3.5, 2.9]}}}, "fastest_reaction_by_r²SCAN+rVV10_at_250_C": {"equation": "HfCl₄ → its products* (Hf–Cl parted)", "doubts": ["Some of these results are doubtful; see the notes after them."], "sort": "the reaction of a pose as DFT relaxed it", "reaction_energy_eV": {"r²SCAN+rVV10": -2.88, "rev-vdW-DF2": -2.51, "optB88-vdW": -2.55, "spread": "0.37 eV (13%)"}, "vibrations": "estimated", "notes_on_the_results": {"doubts": ["No barrier was found on the path to its product. By r²SCAN+rVV10 at 250 °C its product mostly falls back, so its rate rests on the assumed further step, and would be higher if that is quicker.", "That nothing hinders its way from the gas is the learned potential's finding alone."]}}, "other_reactions": [{"equation": "HfCl₄ → HfCl₃* + Cl*", "doubts": ["Some of these results are doubtful; see the notes after them."], "r²SCAN+rVV10": {"reaction_energy_eV": -2.87}, "notes_on_the_results": {"doubts": ["At 250 °C its product mostly falls back.", "The search moved inhibitors by up to 1.6 Å across the face, and the energies include that. No barrier to those moves was calculated, so the layer may block more than this shows."]}}], "notes_on_the_results": {"doubts": ["The search moved inhibitors by up to 1.6 Å across the face, and the energies include that. No barrier to those moves was calculated, so the layer may block more than this shows."]}}, "Si₃N₄": {"whole_molecule": {"held_by": "bonding of its Hf to the face's N and hydrogen bonding of its Cl to the face's H", "shortest_distances_Å": {"its Cl to the face's H": 2.19, "its Hf to the face's N": 2.39}, "height_of_its_Hf_above_the_undisturbed_layer's_highest_heavy_atom_Å": -2.2, "bader_charge_of_the_bound_molecule_e": -0.15, "binding_energy_eV": {"r²SCAN+rVV10": -2.05, "rev-vdW-DF2": -1.79, "optB88-vdW": -2.04, "HSE06-D3(BJ)": -2.31, "ωB97M-V": -2.21, "spread": "0.52 eV (25%)"}, "vibrations": "estimated", "desorption": {"log10_prefactor_per_second_at_250_C": 19.2, "log10_rate_constant_per_second": {"r²SCAN+rVV10": [-5.4, -0.7, 2.5], "rev-vdW-DF2": [-2.3, 1.8, 4.6], "optB88-vdW": [-5.2, -0.5, 2.6], "HSE06-D3(BJ)": [-8.4, -3.2, 0.4], "ωB97M-V": [-7.3, -2.2, 1.2], "spread": [6.1, 5.0, 4.2]}}}, "fastest_reaction_by_r²SCAN+rVV10_at_250_C": {"equation": "N–H* + HfCl₄ → N–HfCl₃* + HCl", "sort": "exchange of its Cl with the face's N–H", "lengths_at_its_top_Å": {"N–H, parting": 1.49, "Hf–Cl, parting": 4.16, "Hf–N, forming": 2.14}, "reaction_energy_with_the_by_product_in_the_gas_eV": {"r²SCAN+rVV10": -0.76, "rev-vdW-DF2": -0.55, "optB88-vdW": -0.72, "HSE06-D3(BJ)": -0.97, "ωB97M-V": -0.98, "spread": "0.43 eV (57%)"}, "desorption_barrier_of_the_by_product_eV": {"r²SCAN+rVV10": 0.57, "rev-vdW-DF2": 0.55, "optB88-vdW": 0.61, "HSE06-D3(BJ)": 0.59, "ωB97M-V": 0.47, "spread": "0.14 eV (25%)"}, "vibrations": "calculated and from the clean face and estimated", "log10_prefactor_per_second_at_250_C": 13.1}, "other_reactions": [{"equation": "N–[C₆H₁₂BO₂]* + HfCl₄ → N–HfCl₃* + [C₆H₁₂BO₂]Cl, where the inhibitor's group is in square brackets", "r²SCAN+rVV10": {"reaction_energy_with_the_by_product_in_the_gas_eV": 0.25}}]}}, "comparison": {"about": "These are calculated steps on ideal slabs, and no forecast of whether or where a film grows, even where the methods agree. A rule that we built on such steps called 22 of 50 published cases of selective deposition rightly (44%), where always saying “no selectivity” gets 25. What follows comes from the same states as the rates above. The precursor's uptake is how often an empty site gains it for at least a second. Where the bound molecule stays that long, every collision is assumed to count, less any that a calculated saddle before that state turns back. Otherwise it's the collisions times the chance of its likeliest reaction that leaves its central atom there. It has a range where a product can fall back or carry that atom off, or where the whole molecule, if it ignored its neighbours, would fill most sites but leaves within a second, as the further step that uses that state up takes a second or no time. Where r²SCAN+rVV10 has a by-product leave within that second, its calculated exit is the further step, and gives no range. By our own criterion the inhibitor stays where a lone molecule takes the layer's form within 100 s at 100 Pa, and then can't return to the gas within a second. A form that loses an H to a metal, or an acidic one to a bare metallic nitride's N or a metal's adsorbed O (whose hop to the metal is assumed), stays instead unless it's over 0.2 eV uphill in free energy, with that H adsorbed or gone as H₂ at 0.1 Pa, and always where we lack the H's energy. The layer is then taken to be complete, unless heat removes one of its molecules, or takes one over the top of a scission on a metal (other than a β hydrogen's), within a second, which may only thin it, and the precursor then has no rate. Nor has it where a form that wouldn't last crosses such a top, or loses one of two fragments other than H, sooner than it returns to the gas. Otherwise, where no form stays the surface is taken to be clean, though a few molecules may still break there, and where only another form does, whose layer wasn't calculated, the precursor has no rate. A layer is full by our own cut-off on what a further molecule gains, and a missing molecule's site is as it was before the inhibitor came. Further bonds, cross-links and reactions of a molecule's leftover ligands are left out, and only a few sorts of loss were searched. A form that has given off a by-product is assumed not to return, though on a hydroxylated oxide it might, by taking a neighbouring OH's proton.", "the_inhibitor's_fate": {"W(110)": {"note": "These leave out its decomposition, which has no calculated rate.", "r²SCAN+rVV10": ["stays unless it decomposes", "stays unless it decomposes", "stays unless it decomposes"], "rev-vdW-DF2": ["stays unless it decomposes", "stays unless it decomposes", "stays unless it decomposes"], "optB88-vdW": ["stays unless it decomposes", "stays unless it decomposes", "stays unless it decomposes"]}, "Si₃N₄": {"note": "These leave out its decomposition, which has no calculated rate.", "r²SCAN+rVV10": ["stays", "stays", "stays"], "rev-vdW-DF2": ["reacts too slowly to stay", "stays", "stays"], "optB88-vdW": ["stays", "stays", "stays"], "HSE06-D3(BJ)": ["stays", "stays", "stays"], "ωB97M-V": ["reacts too slowly to stay", "reacts too slowly to stay", "reacts too slowly to stay"]}}, "log10_of_the_precursor's_uptake_on_W(110)_over_that_on_Si₃N₄": {"without the inhibitor": {"r²SCAN+rVV10": [0.0, 0.0, 0.0], "rev-vdW-DF2": [0.0, 0.0, 0.0], "optB88-vdW": [0.0, 0.0, 0.0], "spread": [0.0, 0.0, 0.0]}}, "at_250_C": {"the inhibitor": "By r²SCAN+rVV10, on W(110) the inhibitor stays unless it decomposes, and on Si₃N₄ it stays. On W(110) no rate is given for the layer's loss by heat or H₂O. On Si₃N₄ one more molecule would still lower the free energy, by about 0.8 eV, so a real layer may be denser, and may block better. On Si₃N₄ no rate is given for the layer's loss by heat or H₂O. By ωB97M-V, on Si₃N₄ it reacts too slowly to stay.", "without the inhibitor": "By r²SCAN+rVV10, on W(110) the precursor binds by 3.1 eV and stays, and is assumed to be taken up at every collision, which is an upper limit, as any barrier on its way in is left out. On Si₃N₄ the precursor binds by 2.1 eV and stays, and is assumed to be taken up at every collision, which is an upper limit, as any barrier on its way in is left out. Its calculated uptake is within tenfold on the two by all 3 methods. It's over 1 s⁻¹ on both by all 3 methods."}}}